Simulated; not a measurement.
{"formula": "PbSnF4", "space_group": "P4/nmm", "property": "band gap under pressure", "method": {"name": "r²SCAN+rVV10, from cells of slightly less and more volume with the shape and atoms relaxed, at 0 K", "program": "dft", "known_error": "In our tests of r²SCAN on nine mostly stiff crystals without moments, the gap's dE/d ln V was on average 1.0 eV from the measured one and its dE/dP 7 meV per GPa, though a soft crystal's error per GPa can be many times that."}, "notes": ["Its molecules, chains or layers are only weakly bound to one another, so the modulus, and any slope per GPa, is rough.", "The slopes leave out spin–orbit coupling, which can change them.", "The remaining notes are on the crystal's structure and ground state.", "Without spin–orbit coupling, the gap in r²SCAN+rVV10 of a halide of Tl or Pb is typically about 10% too narrow.", "With spin–orbit coupling a gap in r²SCAN+rVV10 is usually too narrow, so it needn't be nearer the real one than the gap without."], "structure": {"origin_choice": 2, "cell": {"a": 4.263, "c": 10.314}, "sites": [["Pb", "2c", 0.25, 0.25, 0.125], ["Sn", "2c", 0.25, 0.25, 0.6267], ["F", "2a", 0.75, 0.25, 0], ["F", "2c", 0.25, 0.25, 0.829], ["F", "4f", 0.75, 0.25, 0.3078]], "relaxed_in": "r²SCAN+rVV10", "starting_structure": "a calculated one from the Materials Project"}, "values": {"gap_slope_with_pressure_meV_per_GPa": -127, "gap_slope_with_log_volume_eV": 4.39, "least_direct_gap_slope_with_log_volume_eV": 1.8, "hydrostatic_bulk_modulus_GPa": 34.6}, "ground_state": {"method": "r²SCAN+rVV10", "program": "dft", "energy_above_hull_meV_per_atom": 0, "band_gap_eV": 3.63, "band_gap_with_spin_orbit_eV": 3.37, "magnetic_order": "none"}, "notes_on_the_results": {"notes": ["With 2% less and more volume (steps of 0.02 in ln V), and the shape and atoms relaxed, the pressure changes by +0.77 and −0.62 GPa, which is a bulk modulus of 34.6 GPa. Each 1% of volume changes a by 0.11% and c by 0.78%.", "The r²SCAN+rVV10 gap changes by −88 meV when squeezed and by +87 meV when stretched, so dE/d ln V is 4.39 eV and dE/dP is −126.6 meV per GPa.", "The least direct gap changes by −34 meV when squeezed and by +37 meV when stretched, so its dE/d ln V is 1.80 eV and its dE/dP is −51.8 meV per GPa."]}, "run_times": {"this_property": ["r²SCAN+rVV10 relaxation in a fixed cell, 5 runs (12 atoms, 196 k-points): from 7 s (1 step) to 14 s (5 steps) on 16 vCPUs (AMD EPYC), summing to 49 s.", "r²SCAN+rVV10 single point with band energies, 3 runs (12 atoms, 64 k-points, bands at 32 k-points): 10 to 11 s each on 4 vCPUs (AMD EPYC), summing to 32 s.", "Together these used 15 vCPU-minutes."]}}